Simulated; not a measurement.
{"formula": "TiGe2F8", "space_group": "C2/m", "property": "large polarons", "method": {"name": "r²SCAN+U+rVV10 (U = 1.4 eV on Ti), by Fröhlich's model and Feynman's solution of it, from the band masses, the Born charges and the vibrations at Γ, with the response to a field in r²SCAN+U (U = 1.4 eV on Ti)", "program": "dft", "known_error": "In our tests on six simple semiconductors and halides, the electrons' coupling lay within 20% of the value that follows from measurements in five (listed by Devreese, arXiv:cond-mat/0004497) and was half of it in CuCl (whose measured phonon we took from memory), and holes, edges of d or f bands and compounds of Pb, Bi or Po weren't tested."}, "notes": ["The remaining notes are on the crystal's structure and ground state.", "In our tests on five chlorides and bromides, the gap in r²SCAN with a U was up to 1.5 eV too narrow. We have tested no fluoride, whose gap may be several eV too narrow."], "caution": "Some of these results are doubtful; see the notes after them.", "structure": {"cell": {"a": 9.153, "b": 7.035, "c": 5.028, "beta": 105.05}, "sites": [["Ti", "2a", 0, 0, 0], ["Ge", "4i", 0.3533, 0, 0.7223], ["F", "4i", 0.1253, 0, 0.755], ["F", "4i", 0.3906, 0, 0.1005], ["F", "8j", 0.1218, 0.188, 0.2123]], "relaxed_in": "r²SCAN+U+rVV10 (U = 1.4 eV on Ti)", "starting_structure": "a calculated one from the Alexandria database"}, "values": {"electron_frohlich_coupling": null, "electron_polaron_binding_meV": null, "electron_polaron_mass_m_e": null, "hole_frohlich_coupling": null, "hole_polaron_binding_meV": null, "hole_polaron_mass_m_e": null, "mean_longitudinal_polar_phonon_meV": null}, "ground_state": {"method": "r²SCAN+U+rVV10", "program": "dft", "energy_above_hull_meV_per_atom": 31, "magnetic_order": "none"}, "notes_on_the_results": {"notes": ["A vibration at Γ is imaginary, at 66i cm⁻¹, so the crystal would distort. That vibration's kinetic energy is 53% F and 47% Ge. The model can't be solved with that vibration. ε∞, which doesn't depend on the vibrations, is 3.01."]}, "run_times": {"this_property": ["r²SCAN+U+rVV10 finite-difference Γ-point phonons with their ground state (11 atoms, 105 k-points): 44 s on 16 vCPUs (AMD EPYC).", "r²SCAN+U DFPT permittivity and Born charges with their ground state (11 atoms, 105 k-points, further k-points of its own for the field's response): 31 s on 16 vCPUs (AMD EPYC).", "r²SCAN+U+rVV10 single point with band energies, 8 runs (11 atoms, 256 k-points): from 6 s (bands at 105 k-points) to 9 s (bands at 189 k-points) on 16 vCPUs (AMD EPYC), summing to 59 s.", "Together these used 36 vCPU-minutes."]}}